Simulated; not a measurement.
{"what": "The least recoil energy that knocks GaBr off a surface, as in sputtering and in the ion step of plasma atomic layer etching", "surface": "a rearranged form of amorphous InGaZnO₄ with OH, then modified (OH replaced by Br: 8 in the cell, or 6.9 per nm²)", "kick": "It's given to the group GaBr, led by its Ga, with ligands that it shared with its neighbours, along the outward normal. All its atoms get the same velocity, whereas a real collision usually hits one. Of a recoil of the Ga alone, only 47% would be the motion of the group as a whole, so its threshold could be quite different.", "series": "Other records change the material, its ending, the modifier, its coverage, the kicked atoms or the angle.", "method": "Born–Oppenheimer molecular dynamics in plane-wave PAW DFT, with r²SCAN in VASP, a cutoff of 400 eV and no dipole correction. It has Γ alone, Gaussian smearing of 0.08 eV, whose free energy it follows, and the PAW files Br, Ga_d, H, In_d, O and Zn.", "search": "The kicked atoms are given one common velocity, and the rest start still, at 0 K. Velocity Verlet moves them on VASP's forces, with no thermostat and a time step that keeps each move under about 0.1 Å. As bonds stretch, the electrons are solved again from spin-polarised starts, and a lower state is taken. A trial near the threshold then goes back to about where that state became the lower. The energy that it still gains is added to the outward motion of the kicked atoms and their ligands. A trial ends once the leading atom has turned back, or has come clear, with whatever it carries, by 2.5 Å more than the covalent radii's sum and at least 4 Å, or by 0.8 Å less once it's over the whole slab and pulled by under 0.2 eV/Å. One that does neither in 1.6 ps or 700 steps, or that nears the slab's next image, counts as not leaving. One that is clear counts as leaving if it has energy to spare. That is its kinetic energy along the normal, less the binding that remains and the numerical drift of the total energy, of which a hot molecule, or one with atoms that weren't kicked, is charged only its rise's share. The binding comes from the slab and the fragment calculated apart, each neutral and as it stands. Kicks are tried until one that takes it off and one that doesn't lie within 6%. That assumes that a stronger kick never does less, which can fail where the atom runs into others or can take them with it.", "limits": "This is one site and one direction, and counts only the first flight. What leaves is taken to be neutral, and the electrons stay in their lowest state that was found. Their total spin is free to change, which a real flight may be too quick for, and would then cost more. There are no vibrations, which would spread the threshold, and no spin–orbit coupling, which would lower it for a heavy open-shell atom. It isn't the ion energy at which sputtering begins, since an ion passes on only part of its energy, and that has to be turned outwards.", "check_against_measurements": "Three thresholds in r²SCAN were checked against electron-beam damage. A threshold's largest part is the energy to free an atom, which was checked by 24 elements' cohesive energies, without zero-point or spin–orbit terms. In r²SCAN those are a mean of 0.36 eV (6%) off, and the differences between elements 0.51 eV (25%), of which 94% have the right sign. The three thresholds meet the marks that were set beforehand, and those differences miss theirs, of 20%. Neither check has a surface of this sort, so it's unchecked.", "slab": "Ga₁₂In₁₂Zn₁₂Br₈H₆O₄₇, over 116 Å². The slab was cut from a glass that the learned potential PET-MAD-S 1.6 quenched from the melt, and that r²SCAN+rVV10 relaxed to zero stress. Its lower part is held, and carries three split water molecules. That potential placed the water, and annealed the slab, and r²SCAN+rVV10 then chose among several forms. This is one patch of 1.2 nm² of one glass, whose sites differ from each other and from other patches'. All that, and any count in its name, describes the surface as it was first made. A further search with nothing added, on learned potentials and then in DFT, found a rearranged form, which is the start here. Its energy against the first, in eV a cell, is -0.44 in r²SCAN+rVV10, -0.20 in RPBE and -0.43 in rev-vdW-DF2. Back bonds broken: 3 Ga–O, 2 In–O and 1 Zn–O. New ones: 2 In–O, 1 Ga–O and 1 Zn–O. A real surface needn't have this form. The modified layer is the lowest, in r²SCAN+rVV10 in our DFT code, of those that learned potentials proposed after 8,922 trial structures. A plasma leaves a layer that is less ordered, and often thicker. Its lattice is r²SCAN+rVV10's, from our DFT code. Its free atoms were relaxed in r²SCAN in VASP, to a largest force of 0.03 eV/Å.", "threshold_in_r²SCAN": {"no_threshold": "The search was stopped unfinished, for want of computing time. A kick of 19.07 eV took the Ga off, as GaBr. One of 15.26 eV didn't."}, "doubts": ["Some of these results are doubtful; see the notes after them."], "the_kicked_atoms": {"about": "In r²SCAN, before the kick. Bonds are judged by distance, up to 1.25 times the covalent radii's sum, but none is counted between a compound's cations, and only one for an H on a non-metal. Bader's charges scatter by about 0.1 e between like atoms.", "kicked_mass_Da": 149.6, "depth_of_the_Ga_under_the_highest_atom_Å": 3.18, "bonds_to_the_rest_Å": {"Ga–O": [1.84, 1.86, 1.86], "Br–In": [2.85]}, "bonds_within_the_group_Å": {"Ga–Br": [2.33]}, "Bader_charges_e": {"the_kicked_Ga": 1.78, "the_whole_group": 1.29, "mean_of_the_atoms_that_hold_it": {"In": 1.7, "O": -1.27}}, "the_slab's_gap_on_these_k_points_eV": 1.9}, "frozen_removal_energy": {"about": "The energy to take the kicked atoms far away with every atom frozen, theirs and the slab's, as single points on the r²SCAN structure. The slab and the free atoms are each neutral, and each the lowest that a few starting spins led to. The other methods start from r²SCAN's electronic states, and only rVV10 has long-range dispersion. Nothing relaxes, so it's more than a desorption energy.", "eV": {"r²SCAN": 8.5, "r²SCAN+rVV10": 8.94, "PBEsol": 8.23, "RPBE": 6.47, "HSE06": 8.52}, "the_methods": "agree that it costs energy", "spread_eV": 2.46, "spread_%_of_r²SCAN's": 29.0, "moments_in_r²SCAN_μB": {"free GaBr": 0, "the slab that is left": 2.0}}, "trials_in_r²SCAN": [{"kick_eV": 12.21, "outcome": "the Ga turned back", "kicked_atoms_that_tore_off_the_Ga": ["Br"], "others_that_flew_clear_and_were_taken_out": ["Br, with 1.08 eV along the normal"], "after_fs": 170, "steps_calculated": 63, "highest_rise_of_the_group's_centre_Å": 3.08, "gained_by_changes_of_spin_state_eV": 0.03, "drift_of_the_total_energy_%_of_the_kick": 0.8}, {"kick_eV": 15.26, "outcome": "the Ga turned back", "kicked_atoms_that_tore_off_the_Ga": ["Br"], "others_that_flew_clear_and_were_taken_out": ["Br, with 2.34 eV along the normal"], "after_fs": 530, "steps_calculated": 186, "highest_rise_of_the_group's_centre_Å": 4.01, "gained_by_changes_of_spin_state_eV": 0.03, "drift_of_the_total_energy_%_of_the_kick": 2.8}, {"kick_eV": 19.07, "outcome": "GaBr leaves", "kicked_atoms_that_tore_off_the_Ga": ["Br"], "others_that_flew_clear_and_were_taken_out": ["Br, with 4.69 eV along the normal"], "after_fs": 320, "steps_calculated": 126, "highest_rise_of_the_group's_centre_Å": 7.91, "kinetic_energy_along_the_normal_eV": 1.89, "binding_that_remains_eV": -0.02, "spare_eV": 1.81, "gained_by_changes_of_spin_state_eV": 0.01, "drift_of_the_total_energy_%_of_the_kick": 0.8}], "the_slowest_flight_that_left": {"about": "In r²SCAN, after the kick of 19.07 eV. The rise, the kinetic energy and the pull are along the normal, for the centre of mass of the kicked atoms with any ligands that hung on them, less any that have broken away. Their moment is that within the PAW spheres, which hold only part of it.", "columns": ["fs", "rise_Å", "kinetic_energy_eV", "the_cell's_potential_energy_eV", "pull_back_eV_per_Å", "moment_μB"], "rows": [[10.28, 0.5, 17.59, 1.38, 4.94, 0.0], [21.46, 1.01, 14.67, 3.78, 6.07, 0.0], [35.16, 1.57, 11.38, 6.37, 5.3, 0.0], [47.65, 2.03, 9.78, 7.57, 2.53, 0.46], [62.97, 2.56, 8.7, 8.22, 1.8, 0.6], [76.7, 3.01, 7.96, 9.0, 1.51, 0.61], [93.36, 3.53, 7.25, 9.03, 1.06, 0.61], [110.61, 4.05, 6.83, 9.5, 0.47, 0.62], [128.35, 4.57, 6.7, 9.77, -0.05, 0.62], [178.69, 5.03, 1.92, 10.05, 0.71, 0.0], [202.69, 5.55, 1.46, 10.15, 0.96, 0.0], [229.69, 6.04, 0.99, 9.77, 0.79, 0.0], [259.69, 6.53, 1.13, 10.3, -1.96, 0.0], [283.69, 7.04, 2.17, 9.81, -1.07, 0.0], [304.69, 7.56, 2.1, 9.97, 1.03, 0.0]], "hardest_pull_eV_per_Å": 6.17, "at_a_rise_of_Å": 1.1, "as_GaBr_comes_clear": {"angle_from_the_normal_deg": 19, "kinetic_energy_of_its_sideways_motion_eV": 0.23, "kinetic_energy_of_its_rotation_and_vibration_eV": 0.32, "kinetic_energy_of_the_slab_eV": 1.71, "largest_move_of_an_atom_of_the_slab_Å": 1.3}}, "tests_of_the_method": {"The frozen removal energy in r²SCAN on a shifted 2×2 mesh": {"eV": 8.53, "difference_eV": 0.03, "difference_%": 0.3}}, "structure": {"about": "In Å, with atoms counted from 0.", "cell": [[10.829, 0.0, 0.0], [0.318, 10.751, 0.0], [0.0, 0.0, 25.9]], "symbols": ["O", "O", "Zn", "Zn", "O", "In", "In", "O", "O", "O", "Zn", "O", "O", "In", "Ga", "Ga", "O", "O", "O", "O", "O", "Zn", "O", "In", "In", "O", "O", "O", "O", "In", "O", "In", "Zn", "O", "Ga", "Zn", "In", "O", "Zn", "O", "O", "H", "H", "O", "H", "H", "O", "H", "H", "In", "O", "O", "O", "O", "Ga", "O", "O", "Zn", "O", "O", "Ga", "O", "O", "O", "O", "Ga", "Ga", "In", "Zn", "Zn", "In", "In", "Ga", "O", "O", "Ga", "O", "O", "Zn", "O", "Zn", "O", "O", "O", "O", "Ga", "Ga", "Ga", "O", "Br", "Br", "Br", "Br", "Br", "Br", "Br", "Br"], "positions": [[8.868, 9.608, 3.05], [4.489, 2.702, 5.114], [3.717, 7.121, 3.902], [6.086, 3.032, 4.03], [6.423, 4.947, 3.963], [3.377, 4.463, 5.578], [2.622, 1.39, 5.402], [1.716, 3.176, 5.243], [3.888, 10.652, 4.162], [0.259, 7.92, 5.051], [0.766, 6.134, 4.088], [2.601, 5.678, 4.016], [10.501, 5.272, 5.447], [7.698, 0.346, 4.124], [4.83, 9.322, 5.173], [9.493, 8.29, 4.071], [5.386, 7.717, 4.442], [3.435, 8.628, 6.243], [8.09, 4.944, 6.619], [6.345, 10.305, 5.376], [8.415, 7.617, 5.45], [1.709, 9.127, 5.236], [9.246, 10.39, 5.787], [6.727, 6.307, 5.645], [10.23, 7.105, 6.838], [7.258, 2.042, 5.269], [2.184, 5.177, 7.183], [3.678, 0.929, 7.12], [9.913, 2.411, 6.734], [0.573, 3.853, 6.89], [4.987, 5.459, 6.582], [7.68, 9.351, 6.783], [4.381, 7.154, 7.381], [0.994, 0.127, 5.881], [10.218, 0.599, 6.681], [8.079, 2.971, 6.749], [5.629, 1.426, 6.6], [6.286, 7.765, 7.385], [2.419, 8.978, 7.968], [6.467, 2.804, 7.964], [10.09, 6.826, 2.95], [9.985, 6.903, 2.0], [9.552, 5.044, 5.396], [6.706, 1.677, 2.732], [6.159, 1.301, 2.038], [6.772, 5.285, 3.134], [2.513, 8.651, 3.381], [1.832, 8.44, 2.737], [3.297, 10.146, 3.561], [2.439, 5.513, 9.316], [0.59, 8.458, 7.876], [3.379, 7.385, 8.957], [10.179, 5.547, 8.378], [6.996, 5.754, 9.201], [10.277, 9.286, 9.11], [8.803, 8.303, 8.35], [6.654, 0.121, 7.96], [5.574, 4.549, 8.307], [2.947, 10.168, 9.355], [1.508, 2.234, 8.104], [2.949, 1.245, 8.875], [9.988, 0.294, 8.513], [4.221, 4.521, 9.707], [4.515, 1.618, 9.86], [8.891, 3.326, 9.355], [8.41, 4.872, 8.465], [7.147, 7.612, 9.181], [6.694, 1.315, 9.582], [4.129, 8.758, 10.137], [9.063, 0.712, 12.355], [1.095, 2.799, 12.179], [10.731, 2.081, 9.442], [4.765, 3.176, 10.836], [8.192, 7.834, 10.946], [1.681, 1.468, 10.705], [8.383, 3.388, 11.323], [7.795, 0.129, 10.974], [0.994, 4.023, 10.247], [11.462, 7.953, 11.843], [9.913, 2.247, 11.414], [1.766, 10.382, 11.021], [6.621, 3.013, 10.862], [6.008, 8.828, 10.103], [9.12, 5.145, 11.389], [10.877, 9.485, 10.824], [8.288, 6.564, 12.253], [7.195, 9.359, 11.443], [-0.246, 5.374, 10.279], [0.996, 6.666, 10.504], [7.944, 2.562, 13.676], [0.66, 4.405, 14.014], [9.612, -3.169, 13.707], [3.82, 3.073, 12.962], [6.536, 9.656, 13.62], [6.333, 5.88, 13.187], [3.042, 8.638, 12.401], [11.093, 0.347, 13.666]], "held_atoms": [0, 1, 2, 3, 4, 5, 6, 7, 8, 9, 10, 11, 12, 13, 14, 15, 16, 17, 18, 19, 20, 21, 22, 23, 24, 25, 26, 27, 28, 29, 30, 31, 32, 33, 34, 35, 36, 37, 38, 39, 40, 41, 42, 43, 44, 45, 46, 47, 48], "kicked_atoms": [72, 92], "direction_of_the_kick": [0, 0, 1], "moves_of_over_0.2_Å_by_the_end_of_the_trial_at_19.07_eV": {"Zn 57": [0.19, -0.42, 1.07], "O 62": [-0.47, -0.53, -0.08], "O 63": [-0.18, -0.35, 0.1], "Ga 66": [-0.17, -0.01, 0.12], "In 67": [-0.35, -0.07, 0.21], "Zn 68": [-0.21, 0.14, 0.07], "Zn 69": [0.3, -0.41, -0.73], "In 70": [-0.4, 0.06, 0.11], "Ga 72": [2.96, 0.01, 7.91], "O 73": [-0.24, -0.07, 0.15], "O 74": [-0.31, 0.01, 0.18], "Ga 75": [-0.05, -0.02, -0.32], "O 76": [-0.19, -0.12, -0.07], "O 77": [-0.23, -0.01, 0.09], "Zn 78": [-0.17, 0.09, 0.08], "O 79": [-0.29, 0.02, 0.06], "O 82": [-0.21, -0.12, 0.17], "Ga 86": [-0.22, -0.04, 0.15], "Br 89": [0.73, -0.05, 2.67], "Br 90": [1.25, -0.33, -0.08], "Br 91": [0.01, -0.29, 0.1], "Br 92": [0.63, -0.1, 6.02], "Br 93": [-0.16, -0.01, 0.16], "Br 94": [0.16, -0.22, 0.38], "Br 95": [-0.23, 0.07, 0.06], "Br 96": [-0.38, -0.08, -0.08]}}, "notes_on_the_results": {"doubts": ["A kick of 12.21 eV already tears Br off the Ga, which stays. So the kick that the Ga needs doesn't show how strongly it's held."]}, "run_times": ["r²SCAN relaxation in VASP (97 atoms): 1,063 s on 16 vCPUs (AMD EPYC).", "single point in VASP (r²SCAN), 5 runs (94 to 97 atoms): 234 to 3,001 s each on 16 vCPUs (AMD EPYC).", "single points of a free atom or molecule in VASP, in several spin states (r²SCAN), 2 runs (2 atoms): 66 to 73 s each on 16 vCPUs (AMD EPYC, Intel Xeon).", "a leg of a r²SCAN trajectory in VASP, 24 runs (97 atoms): 1,084 to 8,596 s each on 16 vCPUs (AMD EPYC, Intel Xeon).", "single points in VASP (r²SCAN, r²SCAN+rVV10, PBEsol, RPBE), 2 runs (95 to 97 atoms): 364 to 1,128 s each on 16 vCPUs (AMD EPYC).", "single points of a free atom or molecule in VASP, in several spin states (r²SCAN, r²SCAN+rVV10, PBEsol, RPBE) (2 atoms): 65 s on 16 vCPUs (AMD EPYC).", "r²SCAN single point in VASP, with Bader's charges by critic2 (97 atoms): 207 s on 16 vCPUs (AMD EPYC).", "single points in VASP (r²SCAN, HSE06), 2 runs (95 to 97 atoms): 1,053 to 2,067 s each on 16 vCPUs (AMD EPYC).", "single points of a free atom or molecule in VASP, in several spin states (r²SCAN, HSE06) (2 atoms): 101 s on 16 vCPUs (AMD EPYC)."]}